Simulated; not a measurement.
{"formula": "CaMg2S3", "space_group": "P-3m1", "property": "infrared spectrum", "method": {"name": "r²SCAN, from the harmonic vibrations at Γ and the Born charges", "program": "dft", "known_error": "In our tests of r²SCAN on 200 measured infrared and Raman lines of 41 crystals, half of the frequencies were within 1.6% and nine in ten within 7%, soft ones worst, but no intensity was compared with a measurement."}, "notes": ["By symmetry, the optical modes are 2A1g + 2Eg, seen in Raman spectra alone; and 3A2u + 3Eu, seen in infrared spectra alone.", "Only a few kinds of bond are examined in naming a mode's motion, so it may also stretch others.", "The lines are at their harmonic, transverse frequencies. Stability away from Γ wasn't calculated. Intensities are areas, averaged over directions and for a mole of the formula as it's written. A relative one has the largest as 100, and is null where symmetry forbids the line. Brackets give the direction of the field that is absorbed. Only the main shares of the kinetic energy are given.", "The remaining notes are on the crystal's structure and ground state.", "The gap in r²SCAN is typically 20 to 30% too narrow, by our tests."], "values": {"infrared_active_lines": 6, "strongest_line_cm-1": 240, "its_intensity_km_per_mol": 1629, "total_intensity_km_per_mol": 3192, "highest_polar_longitudinal_frequency_cm-1": 387, "lines": [{"frequency_cm-1": 130, "symmetry": "Eu (⊥ c)", "relative_intensity": 0, "raman_active": false, "kinetic_energy": "S 54%, Ca 33%"}, {"frequency_cm-1": 146, "symmetry": "Eg", "relative_intensity": null, "raman_active": true, "kinetic_energy": "Mg 59%, S 41%"}, {"frequency_cm-1": 195, "symmetry": "Eu (⊥ c)", "relative_intensity": 30, "raman_active": false, "kinetic_energy": "Mg 46%, S 40%", "motion": "stretches Mg–S"}, {"frequency_cm-1": 221, "symmetry": "A2u (∥ c)", "relative_intensity": 26, "raman_active": false, "kinetic_energy": "S 56%, Ca 43%"}, {"frequency_cm-1": 225, "symmetry": "Eg", "relative_intensity": null, "raman_active": true, "kinetic_energy": "S 59%, Mg 41%", "motion": "stretches Mg–S"}, {"frequency_cm-1": 239, "symmetry": "A1g", "relative_intensity": null, "raman_active": true, "kinetic_energy": "S 69%, Mg 31%"}, {"frequency_cm-1": 240, "symmetry": "Eu (⊥ c)", "relative_intensity": 100, "raman_active": false, "kinetic_energy": "S 54%, Ca 31%, Mg 15%", "motion": "stretches Ca–S and Mg–S"}, {"frequency_cm-1": 242, "symmetry": "A2u (∥ c)", "relative_intensity": 39, "raman_active": false, "kinetic_energy": "Mg 52%, S 48%", "motion": "stretches Mg–S"}, {"frequency_cm-1": 351, "symmetry": "A2u (∥ c)", "relative_intensity": 0, "raman_active": false, "kinetic_energy": "S 44%, Ca 35%, Mg 21%", "motion": "stretches Ca–S and Mg–S"}, {"frequency_cm-1": 372, "symmetry": "A1g", "relative_intensity": null, "raman_active": true, "kinetic_energy": "Mg 69%, S 31%", "motion": "stretches Mg–S"}]}, "structure": {"cell": {"a": 3.796, "c": 9.31}, "sites": [["Ca", "1a", 0, 0, 0], ["Mg", "2d", "1/3", "2/3", 0.3408], ["S", "1b", 0, 0, 0.5], ["S", "2d", "1/3", "2/3", 0.815]], "relaxed_in": "r²SCAN", "starting_structure": "a calculated one from the Open Quantum Materials Database"}, "ground_state": {"method": "r²SCAN", "program": "dft", "energy_above_hull_meV_per_atom": 28, "magnetic_order": "none"}, "notes_on_the_results": {"notes": ["The Born charges, as means over directions and each element's atoms, are 2.32 for Ca, 2.33 for Mg and −2.33 for S."]}, "run_times": {"this_property": ["r²SCAN DFPT Γ-point phonons, permittivity and Born charges with their ground state (6 atoms, 72 k-points, further k-points of its own for the field's response): 20 s on 4 vCPUs (AMD EPYC)."]}}